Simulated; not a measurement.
{"formula": "RbInCrCl6", "space_group": "C2", "property": "Bader charges", "method": {"name": "r²SCAN+U+rVV10 (U = 1 eV on Cr), with Bader's analysis of the density", "program": "our DFT code", "known_error": "In our tests on over 100 crystals, our DFT code's and VASP's mean charges of an element differed by 0.01 e in the median, and by about 0.3 e at most, in perchlorates, where our DFT code's match a calculation with all the electrons."}, "notes": ["A Bader charge is not an oxidation state: in a salt it's usually smaller, and in an alloy it also counts how the atoms share the space.", "Our own script averages the atoms' charges, and gives any maximum of the density on a bond between two like atoms of a non-metal or metalloid to those atoms.", "The remaining notes are on the crystal's structure and ground state.", "In our tests on five chlorides and bromides, the gap in r²SCAN with a U was up to 1.5 eV too narrow.", "r²SCAN+U+rVV10 can choose the wrong magnetic order, or give one to a crystal that really has none."], "structure": {"cell": {"a": 6.727, "b": 10.978, "c": 7.2, "beta": 93.04}, "sites": [["Rb", "2a", 0, 0, 0], ["In", "2b", 0, 0.3404, 0.5], ["Cr", "2b", 0, 0.6806, 0.5], ["Cl", "4c", 0.1287, 0.5203, 0.6991], ["Cl", "4c", 0.1767, 0.2003, 0.7201], ["Cl", "4c", 0.1836, 0.832, 0.6835]], "relaxed_in": "r²SCAN+U+rVV10 (U = 1 eV on Cr)", "starting_structure": "a calculated one from the Alexandria database"}, "values": {"mean_charges_e": {"Rb": 0.89, "In": 1.75, "Cr": 1.4, "Cl": -0.67}, "mean_basin_volumes_Å3": {"Rb": 28.7, "In": 13.7, "Cr": 11.6, "Cl": 32.2}}, "ground_state": {"method": "r²SCAN+U+rVV10", "program": "our DFT code", "energy_above_hull_meV_per_atom": 21, "magnetic_order": "antiferromagnetic"}, "notes_on_the_results": {"notes": ["The basins leave out 7% of the cell, where the density is under 0.001 electrons per bohr³."]}, "run_times": {"this_property": ["Our DFT code, r²SCAN+U+rVV10 single point with Bader charges (18 atoms, 80 k-points, spin-polarised): 63 s on 16 vCPUs (Intel Xeon)."]}}